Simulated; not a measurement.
{"formula": "Ag3Zn13", "space_group": "Amm2", "property": "orbital make-up of the electronic states", "method": {"name": "r²SCAN, with Löwdin's projections of the states", "program": "our DFT code", "known_error": "In our tests on 61 crystals, our DFT code and VASP agreed within 0.05 eV on a centre and 1 point on a share nine times in ten, but another choice of orbitals often changes a share by 10 to 60% of itself, and typically moves a centre by 0.1 eV, or by 0.3 for an early metal's d and 0.7 for a metal's p."}, "notes": ["Our DFT code projects the states on free atoms' orbitals, made orthogonal by Löwdin's method, and our own script averages over energy, so counts and shares are approximate.", "A shell's centre is the mean energy of the middle 80% of its filled states, over all its element's atoms, and its marks are the means around their 10% and 90% points. Its count includes its share of the bonds, so a formally empty shell has one too.", "In our tests against measurement (in arXiv:1505.05245 and arXiv:2007.11150), r²SCAN put the d states of Zn and Cd 1.6 to 3.2 eV too high.", "Energies are from the Fermi level, and states are counted down to −12 eV, or −17 for Zn 3d. A shell may have gaps between its marks, so its centre is a mean and needn't be a level. Weight in a distant band can pull a mark far out, and the centre too.", "Densities of states are of both spins, and are converged to about 5%, except beside narrow peaks and in dips. Those at the Fermi level are averaged over about 0.1 eV, so beside a steep edge they take in its tail."], "caution": "Some of these results are doubtful; see the notes after them.", "structure": {"cell": {"a": 7.656, "b": 7.848, "c": 7.852}, "sites": [["Ag", "2a", 0, 0, 0], ["Ag", "4c", 0.2566, 0, 0.2629], ["Zn", "2a", 0, 0, 0.5112], ["Zn", "2b", 0.5, 0, 0.5159], ["Zn", "2b", 0.5, 0, 1.0048], ["Zn", "4c", 0.2526, 0, 0.7564], ["Zn", "4d", 0, 0.2498, 0.2554], ["Zn", "4e", 0.5, 0.2446, 0.7607], ["Zn", "8f", 0.2535, 0.2497, 0.5101]], "relaxed_in": "r²SCAN", "starting_structure": "a calculated one from the Alexandria database"}, "values": {"filled_shells": {"Ag 4d": {"electrons_per_atom": 9.9, "centre_eV": -5.68, "lower_mark_eV": -7.2, "upper_mark_eV": -4.6}, "Zn 3d": {"electrons_per_atom": 10.0, "centre_eV": -7.96, "lower_mark_eV": -8.6, "upper_mark_eV": -7.3}}, "states_at_the_fermi_level_per_eV_per_atom": 0.3, "mean_states_per_eV_per_atom_in_ranges_from_the_fermi_level": {"−1.5 to 0 eV": 0.25, "−0.3 to 0 eV": 0.31, "0 to 0.3 eV": 0.28, "0 to 1.5 eV": 0.27}, "shares_at_the_fermi_level_percent": {"Ag 4d": 3, "Zn 3d": 2, "the rest": 95}, "states_at_the_fermi_level_per_eV_per_atom_of_its_element": {"Ag 4d": 0.048, "Zn 3d": 0.009}}, "ground_state": {"method": "r²SCAN", "program": "our DFT code", "energy_above_hull_meV_per_atom": 48, "magnetic_order": "none"}, "notes_on_the_results": {"notes": ["Within 1.5 eV of the Fermi level the density of states, per eV and atom and averaged over about 0.1 eV, is highest (0.31) at −0.15 eV. Within 1.5 eV of the Fermi level it is lowest (0.21) at −0.60 eV.", "The rest of the states lies in shells that aren't named, such as most elements' outer s, or in no orbital, as between the atoms. At the Fermi level it is so large that the named shells are a poor description. Most metals' empty p shells aren't projected on, so their neighbours' counts and shares take in part of that weight."]}, "run_times": {"this_property": ["Our DFT code, r²SCAN single point with density of states (16 atoms, 245 k-points, 1,296-point k-mesh for the density of states): 83 s on 16 vCPUs (AMD EPYC)."]}}